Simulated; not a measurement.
{"formula": "MgIrAsO6", "space_group": "P-31c", "property": "magnetic moments under pressure", "method": {"name": "r²SCAN, from cells of slightly less and more volume with the shape and atoms relaxed, at 0 K", "program": "dft", "known_error": "In our tests of r²SCAN on three strongly magnetic metals, the net moment's fall with pressure was within 12% of the measured one in two of them, but three times too small in YFe₂, and in 29 crystals whose d ln m/d ln V was 1 or more, another meta-GGA found no magnetic order in half, and typically differed by a factor of two in the rest."}, "notes": ["The values leave out spin–orbit coupling.", "The remaining notes are on the crystal's structure and ground state.", "Without a U, r²SCAN can turn an insulating oxide or halide with moments into a metal.", "The magnetic orders were compared without spin–orbit coupling, which is strong on Ir, and can change which is lowest.", "r²SCAN can give a metal moments that are too large, or that the real one lacks, and can choose the wrong order."], "caution": "The crystal's structure or ground state is in some doubt; see the notes after the results.", "values": {"log_moment_slope_with_log_volume": 0.23, "hydrostatic_bulk_modulus_GPa": 132}, "structure": {"cell": {"a": 4.971, "c": 8.856}, "sites": [["Mg", "2b", 0, 0, 0], ["Ir", "2c", "1/3", "2/3", 0.25], ["As", "2d", "2/3", "1/3", 0.25], ["O", "12i", 0.0172, 0.3614, 0.6364]], "relaxed_in": "r²SCAN", "starting_structure": "a calculated one from the Alexandria database"}, "ground_state": {"method": "r²SCAN", "program": "dft", "energy_above_hull_meV_per_atom": 69, "magnetic_order": "antiferromagnetic"}, "notes_on_the_results": {"notes": ["With 2% less and more volume (steps of 0.02 in ln V), and the shape and atoms relaxed, in the same magnetic order, the pressure changes by +2.78 and −2.49 GPa, which is a bulk modulus of 132 GPa. Each 1% of volume changes a by 0.17% and c by 0.65%.", "The integral of the spin density's size, which is 0.22 μB per atom, changes by −0.48% when squeezed and by +0.45% when stretched, so d ln m/d ln V is 0.23.", "The remaining notes are on the crystal's structure and ground state.", "Spin–orbit coupling takes the ground state's density of states at the Fermi level from 0.12 to 0.07 per eV per atom.", "By the formula's charges, its Ir has four 5d electrons, and in an octahedron spin–orbit coupling usually leaves such an ion with no moment (J = 0). So the real crystal may well have no moments on Ir, and no order of them. In our tests K₂OsBr₆ and Ba₂YIrO₆ kept their moments even with the coupling, though both are really non-magnetic (Warzanowski et al., doi:10.1103/PhysRevB.108.125120, 2023; and Hammerath et al., arXiv:1707.06027, 2017)."]}, "run_times": {"this_property": ["r²SCAN relaxation in a fixed cell, 5 runs (18 atoms, 320 k-points, spin-polarised): from 19 s (1 step) to 32 s (4 steps) on 16 vCPUs (AMD EPYC), summing to 2.2 min."]}}